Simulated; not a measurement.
{"film": "amorphous In–Zn oxide (In:Zn = 2:1)", "defect": "one added H", "method": "Plane-wave PAW DFT in VASP 6.6.1, with the potentials In_d, Ga_d_GW, Zn, O and H, at 450 eV, in a periodic amorphous cell of about 72 metal atoms, made self-consistent at the one k-point (¼, ¼, ¼). Each run begins with a rough one in PBEsol, which in a charged cell gives a BRMIX warning, as it starts from neutral atoms. Every run is a single point at a structure that r²SCAN relaxed in our DFT code, in a cell that a learned potential had quenched. A defect's structure is a minimum from a search about one site. It needn't be the lowest there, nor its charge the stable one. The cell has one defect for about 100 O, and a uniform background cancels any charge. Its O are matched to the perfect film's by the least movement, which also names any vacant site, and a distance from the defect is from the nearest of that site and its H. r²SCAN and LAK are meta-GGAs, and HSE06 is a screened hybrid. A shift is a core electron's binding energy, as XPS sees it, less its element's mean in the perfect cell. An initial-state shift has no hole, and is that of the depth of r²SCAN's 1s level, for the metals too. A shift with the hole comes from the cost in total energy of taking an electron from one atom's O 1s, In 3d, Ga 2p or Zn 2p shell and out of the cell, while the valence electrons relax, without spin, and the atoms and the other core electrons are held. That cost less the 1s level's depth is set against its mean over eight O, or two atoms of that metal, drawn at random from the perfect cell, and the difference is added to the initial-state shift. A defect's cell is aligned with the perfect one on the levels of the half of the atoms that lie furthest from the defect. The atoms described are any hydroxyl's O, the nearest metal to any H on metal and, where electrons are trapped, the nearby metal or pair of metals whose spheres gain most s electrons in r²SCAN. Beside an H, those must also match the metals that hold the electrons in our DFT code. If that leaves no O or no metal, the most changed one is added, which is that within 4 Å whose 1s level the defect moves most, up or down. In, Ga and Zn count as bonded to O within 2.65, 2.35 and 2.5 Å, and to H within 2.45, 2.2 and 2.25, and H to O within 1.3.", "film's_making": "The film is modelled by 8 cubic, periodic and stoichiometric cells of 168 atoms, with no surface and no hydrogen of their own. A learned potential cooled each from a melt, at 30 K/ps from 1,900 to 700 K, at no pressure. Most compositions were cooled more slowly, but those like this one then tend to crystallise. r²SCAN relaxed the cells to zero pressure, though a cube keeps a shear stress of about 1 GPa, and aged them: it put a vacancy (neutral, and +2) or a proton at each O, or a hydride beside each metal atom, relaxed, undid that and relaxed again, and kept any form that was over 0.04 eV lower with no O–O or metal–metal bond. A wider search can still find lower ones. A sputtered or ALD film isn't made so, and its structure may differ.", "known_errors": "An initial-state shift can have the wrong sign beside a defect: in our first 450 or so defects, r²SCAN's hole added 0.4 to 1.0 eV at a hydroxyl, and took 0.3 to 1.0 eV from a metal with trapped electrons, 0.2 ± 0.1 from a hydride's metal and 0.1 ± 0.2 from an O beside a vacancy. Beside a charged defect that was alone, with no free carriers, the shifts would be roughly 0.2 eV higher for each positive charge and lower for each negative one, which can be 100% of them, and that isn't added. The few drawn atoms leave the zero of the shifts with a hole unsure by about 0.04 eV, or 8% of a shift of 0.5 eV. In five defects' cells, a cutoff of 600 eV or four k-points moved r²SCAN's shifts by at most 0.01 eV, or 2% of their mean size. Between gases, such shifts were within about 5% of those of PySCF with all electrons, though each metal had only two or three gases. No larger cell was tried, and no second code has repeated a film.", "lab_check": "Against hydroxyls' measured O 1s shifts in eight crystalline hydroxides and oxyhydroxides, r²SCAN's were 14% (0.16 eV) off on average, mostly too small, which passes our bar of 25%. LAK's and HSE06's were 12% off. In amorphous InGaZnO₄, ZnGa₂O₄ and ZnAl₂O₄, seven separations of O 1s from a metal's line, less the same in that metal's own oxide, were 92% (0.23 eV) off in r²SCAN, which misses that bar, though the sources themselves scatter by 0.1 to 0.3 eV. The shifts of metal–metal bonds in GaSe and InSe had the right sign and were 33% too small, but are too few for a test. No shift at a vacancy or a hydride was checked.", "series": "XPS shifts: added H atoms in amorphous In–Zn oxide (In:Zn = 2:1)", "cell": {"name": "cell 6, site 77", "atoms_with_no_defect": "In48 Zn24 O96", "side_Å": 13.01, "film's_density_g/cm³": 6.48}, "charge": "+1", "hydrogen_is": "a hydroxyl", "atoms_within_4_Å_of_the_defect_or_described_below,_by_their_numbers_in_this_cell,_xyz_in_Å": "H 168: 0.00 0.00 0.00; O 85: -0.10 0.15 0.97; O 77: 0.23 -0.14 -1.97; Zn 52: -0.77 -1.58 1.69; O 102: -1.14 -2.30 -0.12; Zn 71: 0.41 -1.99 -1.62; In 40: 1.95 0.87 1.72; In 41: -1.06 1.45 -2.24; In 45: -0.67 2.53 1.21; Zn 67: 1.91 -2.17 0.69; O 96: 2.98 -0.38 0.36; O 143: 1.46 2.62 0.42; O 76: -1.91 2.46 -0.54; In 19: -2.91 -1.56 -0.93; O 148: -2.81 0.19 -2.04; O 117: 0.39 1.88 2.91; O 151: 0.98 -2.44 2.36; Zn 51: 1.74 2.78 -1.47; O 100: 2.12 -2.80 -1.10; Zn 49: 1.68 0.08 -3.39; O 80: -3.76 -0.05 0.63; O 113: 2.69 1.44 -2.50", "atoms": [{"line": "O 1s of atom 85", "is": "a hydroxyl's O", "neighbours_(and_how_many_O_each_metal_has)": "Zn at 1.99 Å (4 O), In at 2.30 Å (6 O), In at 2.46 Å (6 O); H at 0.983 Å", "from_the_defect_Å": 0.98, "in_the_perfect_film": "Zn at 1.89 Å (4 O), In at 2.16 Å (6 O), In at 2.21 Å (6 O)", "moved_from_there_Å": 0.15, "initial-state_shift_in_r²SCAN_eV": 1.17, "of_which_the_change_from_the_perfect_film_eV": 1.56, "shift_with_the_hole_eV": {"r²SCAN": 1.82, "LAK": 1.99, "HSE06": 1.85}}, {"line": "Zn 2p of atom 52", "is": "the most changed metal within 4 Å", "neighbours": "O at 1.93, 1.99, 1.99 and 2.06 Å; nearest metal Zn at 2.92 Å", "from_the_defect_Å": 2.44, "in_the_perfect_film": "O at 1.89, 1.95, 2.05 and 2.12 Å; nearest metal Zn at 2.92 Å", "moved_from_there_Å": 0.13, "initial-state_shift_in_r²SCAN_eV": 0.65, "of_which_the_change_from_the_perfect_film_eV": 0.35, "shift_with_the_hole_eV": {"r²SCAN": 0.73, "LAK": 0.76, "HSE06": 0.78}}], "other_atoms_within_4_Å": {"columns": "the atom (and its neighbours), its distance from the defect in Å, its initial-state shift in r²SCAN, and the change in that from the perfect film, in eV", "rows": ["O 77 (InZn2) 1.99 -0.02 0.27", "O 102 (InZn3) 2.57 0.58 0.07", "Zn 71 (4 O) 2.60 0.42 0.17", "In 40 (6 O) 2.74 -0.14 0.26", "In 41 (5 O) 2.87 0.12 0.02", "In 45 (6 O) 2.88 0.52 0.34", "Zn 67 (4 O) 2.98 0.55 0.01", "O 96 (In2Zn2) 3.03 0.15 0.12", "O 143 (In3Zn) 3.03 0.04 0.17", "O 76 (In4) 3.16 0.48 -0.09", "In 19 (5 O) 3.43 0.38 0.02", "O 148 (In4) 3.48 0.29 0.06", "O 117 (In3Zn) 3.49 0.23 0.50", "O 151 (In2Zn2) 3.53 0.50 0.14", "Zn 51 (4 O) 3.59 -0.23 0.07", "O 100 (In2Zn2) 3.68 -0.29 -0.06", "Zn 49 (4 O, was 5 O) 3.78 -0.22 0.27", "O 80 (In4) 3.81 0.20 0.05", "O 113 (InZn3) 3.94 -0.20 0.14"]}, "initial-state_shifts_in_r²SCAN_of_the_cell's_95_O_other_than_a_hydroxyl's": {"mean_change_from_the_perfect_film_of_the_11_within_4_Å_eV": 0.12, "greatest_eV": {"here": 0.8, "at_the_same_sites_in_the_perfect_film": 0.66}, "number_over_+0.8_eV": {"here": 1, "at_the_same_sites_in_the_perfect_film": 0}}, "rough_addition_to_the_shifts_beside_the_defect_if_it_were_alone,_with_no_background_or_free_carriers,_as_a_point_charge_in_the_film's_calculated_static_permittivity_eV": 0.18, "mean_seconds_for_one_hole_on_16_vCPUs,_with_the_last_two_starting_from_r²SCAN's_orbitals": {"the start in PBEsol": 248, "r²SCAN": 406, "LAK": 490, "HSE06": 2084}, "run_times": ["r²SCAN ground state, with core levels and field gradients, in VASP, 2 runs (168 to 169 atoms): 589 to 628 s each on 16 vCPUs (AMD EPYC, Intel Xeon).", "single points with a core hole in r²SCAN, then LAK, then HSE06, in VASP, 2 runs (169 atoms): 2,602 to 3,861 s each on 16 vCPUs (AMD EPYC).", "LAK ground state, with core levels and field gradients, in VASP (169 atoms): 1,012 s on 16 vCPUs (AMD EPYC).", "HSE06 ground state, with core levels and field gradients, in VASP (169 atoms): 2,878 s on 16 vCPUs (AMD EPYC)."]}